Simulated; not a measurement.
{"property": "cleavage", "host": "V", "host_structure": "bcc", "plane": "(1 1 0)", "series": ["The cleavage of bcc V", "The cleavage of bcc crystals on (1 1 0)"], "definition": "The work of separation is the energy to part the crystal at a cut, per unit area, and so is the sum of the two new faces' energies. The rigid one moves the two sides apart with no atom relaxed, and the traction is its slope with the opening. The cut is the one with the lowest relaxed work that was found in the plane's own cell, and the lowest work also counts any wider cell that was searched. Griffith's toughness is the stress intensity at which a sharp mode-I crack on this plane releases the lowest work, by anisotropic elasticity in plane strain. It is given as a range over the directions of the crack's front. It leaves out lattice trapping and plastic flow, so a ductile metal's real toughness is far higher. The z axis is the plane's normal, so a slab's upper face is (1 1 0).", "method": "r²SCAN in VASP 6.6.1 (a patched build), on 8 atoms that are 16.9 Å thick, in a cell of 2.58 × 2.58 Å at 109°, with about 12.5 Å of vacuum once they're apart. The learned potential PET-MAD ranked 1 cut of the plane's own cell, and searched the lowest for other forms, in 32 relaxations from shakes and bursts of heat. It searched 2 doubled cells and the 2×2 one likewise, for reconstructions and stepped cuts, in 273 more. r²SCAN then relaxed the starts that are listed, and every value and structure here is DFT's. No atom was added or removed, and a reconstruction of a longer period would be missed. Proposed forms in which a layer peels off, or a whole dense plane of a clean face slides onto other sites, were left out, since in a metastable crystal they begin another phase. The slab's middle, with 2 of its atoms, was held as in the crystal. The rest was relaxed on 196 k-points, and the energy is on 484 k-points, with Methfessel–Paxton smearing of 0.16 eV and, where its faces differ, a dipole correction. A relaxation had that only if the slab has a gap and its two vacuum levels differ by over 1 eV. The closed cell has the same points in the plane, and its cut was opened by lengthening its third vector, with fewer points along that as it opens, which can move the curve's tail by up to 3% of the work. All values are from plane waves to 600 eV and the PAW dataset V_sv_GW. Stresses were corrected for the basis's Pulay stress. Moments, parallel on each face, were tried on any d elements among the atoms that lose bonds. A magnetic state is given if it's over 4 meV lower, so where moments are just setting in, a traction can be too high by a few per cent of the peak. PBEsol, RPBE and r²SCAN+rVV10 repeated the key energies, and the traction at r²SCAN's peak, as single points on its structures, strained to their own lattices, but for r²SCAN+rVV10, which is on r²SCAN's. The other functionals had the starting moments of r²SCAN's magnetic states, and tried no others. Bader's charges are from critic2. Neighbours are listed out to 3.15 Å, or to 1.22 times the nearest one's distance if that is more, and gaps are those on the k-mesh. There is no spin–orbit coupling, zero-point motion or temperature.", "known_errors": "The main method missed its check against published measurements, most of them taken from abstracts or at second hand: Griffith's toughness was off by 64% (1.3 MPa√m) at the median of 12 measured planes of metallic crystals, and too low in 9, as plastic flow adds to the real one, and the order was right in 60% of the pairs whose measurements differ by over 30%. The plane of lowest toughness was one that is seen to cleave most readily in 36 of 47 crystals. In a sample of planes, a finer k-mesh or a thicker slab moved the work by under 1%, but by 3% where a face reconstructs deeply. Single points in a second code, our DFT code, on the same structures gave most works within 2%, and all within about 4%. With dispersion a slab still attracts its images: twice the vacuum raised such functionals' works by up to 0.013 J/m², which is 3% of a layered crystal's. A harder search of the wider cells was then added wherever a wider form competes, except in metallic elements, but such a plane may have a still lower one. The traction is that of the cut of the lowest rigid work, and on the learned potential another cut's peak is over 10% lower in 4% of planes.", "doubts": ["Some of these results are doubtful; see the notes after them."], "rigid_work_of_separation_J_per_m2": {"r2SCAN": 5.35, "PBEsol": 5.5, "RPBE": 4.66, "r2SCAN+rVV10": 5.92}, "relaxed_work_of_separation_J_per_m2": {"r2SCAN": 5.26, "PBEsol": 5.36, "RPBE": 4.52, "r2SCAN+rVV10": 5.8}, "agreement_on_the_lowest_work": "The methods span 1.28 J/m², or 24% of their mean size.", "peak_traction_GPa": {"r2SCAN": 30.9, "PBEsol": 31.6, "RPBE": 27.2, "r2SCAN+rVV10": 32.3}, "agreement_on_the_traction": "The methods span 5.1 GPa, or 17% of their mean size.", "opening_at_the_peak_r2SCAN_ang": 0.8, "Griffith_toughness_r2SCAN_MPa_sqrt_m": [0.65, 0.72], "stiffness_along_the_normal_r2SCAN_GPa": 227, "cut": {"bonds_broken_in_the_cell": "2 V–V of 2.58 Å, 2 V–V of 2.98 Å", "outermost_atoms": "1 V on both faces", "gap_between_its_atomic_planes_ang": 2.11, "bonds_broken_per_nm2": 63.6, "rigid_work_per_broken_bond_r2SCAN_eV": 0.53}, "perfect_crystal_r2SCAN": {"space_group": "Im-3m (229)", "conventional_cell_to_which_the_indices_refer": {"a_ang": 2.982}, "atoms": [{"element": "V", "neighbours_ang": "8 V at 2.583, 6 V at 2.982", "bader_charge_e": 0.0}]}, "rigid_opening_r2SCAN": {"columns": ["opening_ang", "energy_J_per_m2", "traction_GPa", "largest_moment_muB"], "rows": ["0 | 0.0 | 0.16 | –", "0.15 | 0.076 | 10.3 | –", "0.3 | 0.305 | 19.8 | –", "0.45 | 0.656 | 26.2 | –", "0.6 | 1.077 | 29.6 | –", "0.8 | 1.686 | 30.9 | –", "1.05 | 2.409 | 27.7 | 0.42", "1.4 | 3.286 | 22.0 | 0.54", "1.9 | 4.173 | 13.8 | 0.74", "2.6 | 4.848 | 6.31 | 0.84", "3.6 | 5.221 | 1.89 | 0.85", "apart | 5.354 | – | 0.86"]}, "starts_on_the_coarser_mesh_r2SCAN": [{"start": "the rigid cut", "work_J_per_m2": 5.28}, {"start": "a trial of moments", "work_J_per_m2": 5.26, "ended": "as the one given"}, {"start": "a shake of the best", "work_J_per_m2": 5.26}], "relaxed_slab_r2SCAN": {"work_function_eV": 4.48, "moment_muB_per_cell": 2.11, "outermost_atoms_of_either_face": [{"element": "V", "depth_ang": 0.0, "moved_outwards_ang": -0.12, "moved_sideways_ang": 0.0, "neighbours_ang": "2 V at 2.490, 4 V at 2.583, 2 V at 2.903, 2 V at 2.982", "bader_charge_e": -0.1, "moment_muB": 0.7}, {"element": "V", "depth_ang": 1.99, "moved_outwards_ang": -0.01, "moved_sideways_ang": 0.0, "neighbours_ang": "2 V at 2.490, 6 V at 2.584, 2 V at 2.903, 4 V at 2.984", "bader_charge_e": 0.09, "moment_muB": -0.09}], "structure": {"cell_ang": [[2.583, 0.0, 0.0], [-0.861, 2.435, 0.0], [0.0, 0.0, 27.3]], "atoms_ang": ["V 0.861 1.218 6.370", "V 1.722 2.435 8.364", "V 2.583 3.653 10.478", "V 3.444 4.870 12.577", "V 4.305 6.088 14.686", "V 5.166 7.306 16.785", "V 6.027 8.523 18.898", "V 6.888 9.741 20.892"]}}, "notes_on_the_results": {"doubts": ["From either of two starts, a single point for PBEsol's value kept under half the moments of the state that it repeats, so it may be another magnetic state's.", "From either of two starts, a single point for RPBE's value kept under half the moments of the state that it repeats, so it may be another magnetic state's.", "r²SCAN gave the host's atoms at the faces moments of up to 0.86 μB, though the crystal isn't a magnet. It tends to overstate metals' magnetism."]}, "run_times": ["r²SCAN relaxation of the crystal, in VASP (1 atoms): 235 s on 16 vCPUs (AMD EPYC).", "a search of cuts and their faces on the learned potential PET-MAD (8 atoms): 75 s on 16 vCPUs (AMD EPYC).", "r²SCAN relaxation of a slab, in VASP, 2 runs (8 atoms): 698 to 1,811 s each on 16 vCPUs (AMD EPYC).", "r²SCAN relaxation of a slab, from a shake, in VASP (8 atoms): 3,839 s on 16 vCPUs (AMD EPYC).", "r²SCAN single point of the closed cell, in VASP (8 atoms): 794 s on 16 vCPUs (AMD EPYC).", "r²SCAN single point of a slab, in VASP, 2 runs (8 atoms): 1,866 to 2,122 s each on 16 vCPUs (AMD EPYC).", "r²SCAN single point of a partly opened cut, in VASP, 10 runs (8 atoms): 372 to 6,195 s each on 16 vCPUs (AMD EPYC, Intel Xeon).", "PBEsol relaxation of the crystal, in VASP (1 atoms): 21 s on 16 vCPUs (Intel Xeon).", "PBEsol single point of the closed cell, in VASP (8 atoms): 274 s on 16 vCPUs (AMD EPYC).", "PBEsol single point of a slab, in VASP, 4 runs (8 atoms): 697 to 1,329 s each on 16 vCPUs (AMD EPYC, Intel Xeon).", "PBEsol single point of a partly opened cut, in VASP (8 atoms): 328 s on 16 vCPUs (Intel Xeon).", "RPBE relaxation of the crystal, in VASP (1 atoms): 32 s on 16 vCPUs (AMD EPYC).", "RPBE single point of the closed cell, in VASP (8 atoms): 223 s on 16 vCPUs (AMD EPYC).", "RPBE single point of a slab, in VASP, 4 runs (8 atoms): 620 to 1,312 s each on 16 vCPUs (AMD EPYC, Intel Xeon).", "RPBE single point of a partly opened cut, in VASP (8 atoms): 391 s on 16 vCPUs (AMD EPYC).", "r²SCAN+rVV10 single point of the closed cell, in VASP (8 atoms): 460 s on 16 vCPUs (Intel Xeon).", "r²SCAN+rVV10 single point of a slab, in VASP, 3 runs (8 atoms): 1,672 to 1,987 s each on 16 vCPUs (AMD EPYC).", "r²SCAN+rVV10 single point of a partly opened cut, in VASP (8 atoms): 1,441 s on 16 vCPUs (Intel Xeon).", "a search of faces in a wider cell on the learned potential PET-MAD, 3 runs (16 to 32 atoms): 120 to 479 s each on 16 vCPUs (AMD EPYC).", "r²SCAN phonons and stiffness of the unstrained crystal, in VASP (32 atoms): 3,029 s on 32 vCPUs (AMD EPYC)."]}